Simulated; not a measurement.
{"formula": "Ge2As2O7", "space_group": "P-1", "property": "orbital make-up of the electronic states", "method": {"name": "r²SCAN, with Löwdin's projections of the states", "program": "our DFT code", "known_error": "In our tests on 61 crystals, our DFT code and VASP agreed within 0.05 eV on a centre and 1 point on a share nine times in ten, but another choice of orbitals often changes a share by 10 to 60% of itself, and typically moves a centre by 0.1 eV, or by 0.3 for an early metal's d and 0.7 for a metal's p."}, "notes": ["Our DFT code projects the states on free atoms' orbitals, made orthogonal by Löwdin's method, and our own script averages over energy, so counts and shares are approximate.", "A shell's centre is the mean energy of the middle 80% of its filled states, over all its element's atoms, and its marks are the means around their 10% and 90% points. Its count includes its share of the bonds, so a formally empty shell has one too.", "What a shell has below the lowest energy that is counted, as in the 2s bands of N, O and F, is left out, so its count can be short.", "Energies are from the valence-band top, and states are counted down to −12 eV, or −17 for Ge 4s and As 4s. A shell may have gaps between its marks, so its centre is a mean and needn't be a level. Weight in a distant band can pull a mark far out, and the centre too.", "The shares of the highest filled and the lowest empty state are means over any states that are degenerate with them. Those within 0.3 eV can differ, since a flatter band nearby can outweigh that state.", "The rest of the states lies in shells that aren't named, such as most elements' outer s, or in no orbital, as between the atoms.", "The remaining notes are on the crystal's structure and ground state.", "The gap in r²SCAN is typically 20 to 30% too narrow, by our tests."], "caution": "The crystal's structure or ground state is in some doubt; see the notes after the results.", "structure": {"cell": {"a": 7.175, "b": 7.501, "c": 13.35, "alpha": 86.63, "beta": 99.2, "gamma": 98.73}, "sites": [["Ge", "2i", 0.0636, 0.0445, 0.3675], ["Ge", "2i", 0.2546, 0.6847, 0.901], ["Ge", "2i", 0.3032, 0.5272, 0.7064], ["Ge", "2i", 0.3305, 0.8867, 0.1051], ["As", "2i", 0.0798, 0.2866, 0.8554], ["As", "2i", 0.0989, 0.6983, 0.5029], ["As", "2i", 0.1827, 0.2366, 0.1662], ["As", "2i", 0.4071, 0.1257, 0.6771], ["O", "2i", 0.0588, 0.2568, 0.4138], ["O", "2i", 0.0728, 0.812, 0.8518], ["O", "2i", 0.0814, 0.4317, 0.7408], ["O", "2i", 0.1527, 0.0924, 0.6727], ["O", "2i", 0.168, 0.4654, 0.9429], ["O", "2i", 0.1685, 0.7082, 0.1473], ["O", "2i", 0.2084, 0.0751, 0.2726], ["O", "2i", 0.1867, 0.9253, 0.4689], ["O", "2i", 0.2196, 0.0809, 0.0773], ["O", "2i", 0.2956, 0.6749, 0.5994], ["O", "2i", 0.4, 0.8088, -0.0026], ["O", "2i", 0.4041, 0.6647, 0.81], ["O", "2i", 0.4418, 0.3669, 0.6827], ["O", "2i", 0.4549, 0.0792, 0.8107]], "relaxed_in": "r²SCAN", "starting_structure": "a calculated one from the Materials Project"}, "values": {"filled_shells": {"Ge 4s": {"electrons_per_atom": 0.6, "centre_eV": -7.98, "lower_mark_eV": -10.4, "upper_mark_eV": -4.6}, "Ge 4p": {"electrons_per_atom": 1.0, "centre_eV": -4.64, "lower_mark_eV": -7.4, "upper_mark_eV": -2.1}, "As 4s": {"electrons_per_atom": 1.4, "centre_eV": -6.47, "lower_mark_eV": -10.4, "upper_mark_eV": -0.1}, "As 4p": {"electrons_per_atom": 1.6, "centre_eV": -3.63, "lower_mark_eV": -6.4, "upper_mark_eV": -0.2}, "O 2p": {"electrons_per_atom": 5.0, "centre_eV": -2.98, "lower_mark_eV": -7.1, "upper_mark_eV": -0.9}}, "shares_within_0.3_eV_of_the_valence_band_top_percent": {"O 2p": 59, "As 4s": 19, "As 4p": 18, "Ge 4p": 2, "the rest": 2}, "shares_within_0.3_eV_of_the_conduction_band_bottom_percent": {"As 4p": 40, "Ge 4s": 22, "O 2p": 15, "Ge 4p": 3, "As 4s": 1, "the rest": 18}, "shares_of_the_highest_filled_state_percent": {"O 2p": 60, "As 4s": 20, "As 4p": 17, "Ge 4p": 1, "the rest": 2}, "shares_of_the_lowest_empty_state_percent": {"As 4p": 42, "Ge 4s": 22, "O 2p": 14, "Ge 4p": 3, "As 4s": 1, "the rest": 18}}, "ground_state": {"method": "r²SCAN", "program": "our DFT code", "energy_above_hull_meV_per_atom": 76, "magnetic_order": "none"}, "notes_on_the_results": {"notes": ["The remaining notes are on the crystal's structure and ground state.", "The crystal's relaxation moved far from the starting structure."]}, "run_times": {"this_property": ["Our DFT code, r²SCAN single point with density of states (44 atoms, 48 k-points, 320-point k-mesh for the density of states): 9.6 min on 16 vCPUs (Intel Xeon)."]}}